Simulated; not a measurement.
{"formula": "Sc2Mg2Ir4B", "space_group": "I4/mmm", "property": "orbital make-up of the electronic states", "method": {"name": "r²SCAN, with Löwdin's projections of the states", "program": "our DFT code", "known_error": "In our tests on 61 crystals, our DFT code and VASP agreed within 0.05 eV on a centre and 1 point on a share nine times in ten, but another choice of orbitals often changes a share by 10 to 60% of itself, and typically moves a centre by 0.1 eV, or by 0.3 for an early metal's d and 0.7 for a metal's p."}, "notes": ["Our DFT code projects the states on free atoms' orbitals, made orthogonal by Löwdin's method, and our own script averages over energy, so counts and shares are approximate.", "A shell's centre is the mean energy of the middle 80% of its filled states, over all its element's atoms, and its marks are the means around their 10% and 90% points. Its count includes its share of the bonds, so a formally empty shell has one too.", "Energies are from the Fermi level, and states are counted down to −12 eV, or −17 for Sc 3d and B 2p. A shell may have gaps between its marks, so its centre is a mean and needn't be a level. Weight in a distant band can pull a mark far out, and the centre too.", "Densities of states are of both spins, and are converged to about 5%, except beside narrow peaks and in dips. Those at the Fermi level are averaged over about 0.1 eV, so beside a steep edge they take in its tail.", "The d shell of Sc is wide enough to take in part of the neighbours' states, so its weight in the filled states and at the Fermi level can be too high.", "These states are calculated without spin–orbit coupling, which would split Ir 5d."], "caution": "Some of these results are doubtful; see the notes after them.", "values": {"filled_shells": {"Sc 3d": {"electrons_per_atom": 1.8, "centre_eV": -2.82, "lower_mark_eV": -4.9, "upper_mark_eV": -0.9}, "Ir 5d": {"electrons_per_atom": 8.2, "centre_eV": -2.95, "lower_mark_eV": -5.1, "upper_mark_eV": -1.3}, "B 2p": {"electrons_per_atom": 2.8, "centre_eV": -5.16, "lower_mark_eV": -6.9, "upper_mark_eV": -1.3}}, "states_at_the_fermi_level_per_eV_per_atom": 0.24, "mean_states_per_eV_per_atom_in_ranges_from_the_fermi_level": {"−1.5 to 0 eV": 0.48, "−0.3 to 0 eV": 0.26, "0 to 0.3 eV": 0.27, "0 to 1.5 eV": 0.34}, "shares_at_the_fermi_level_percent": {"Ir 5d": 32, "Sc 3d": 15, "B 2p": 13, "the rest": 40}, "states_at_the_fermi_level_per_eV_per_atom_of_its_element": {"Sc 3d": 0.16, "Ir 5d": 0.17, "B 2p": 0.28}}, "structure": {"cell": {"a": 6.021, "c": 7.531}, "sites": [["Sc", "4d", 0, 0.5, 0.25], ["Mg", "4e", 0, 0, 0.3], ["Ir", "8h", 0.2414, 0.2414, 0], ["B", "2a", 0, 0, 0]], "relaxed_in": "r²SCAN", "starting_structure": "a calculated one from the Alexandria database"}, "ground_state": {"method": "r²SCAN", "program": "our DFT code", "energy_above_hull_meV_per_atom": 76, "magnetic_order": "none"}, "notes_on_the_results": {"notes": ["Within 1.5 eV of the Fermi level the density of states, per eV and atom and averaged over about 0.1 eV, is highest (1.20) at the lower end of that range. Within 1.5 eV of the Fermi level it is lowest (0.19) at +0.75 eV.", "The rest of the states lies in shells that aren't named, such as most elements' outer s, or in no orbital, as between the atoms. At the Fermi level it is so large that the named shells are a poor description. Most metals' empty p shells aren't projected on, so their neighbours' counts and shares take in part of that weight."]}, "run_times": {"this_property": ["Our DFT code, r²SCAN single point with density of states (9 atoms, 8×8×8 k-mesh, 16×16×16 k-mesh for the density of states): 21 s on 16 vCPUs (AMD EPYC)."]}}